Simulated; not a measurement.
{"formula": "ZrRu", "space_group": "Pm-3m", "property": "relaxed structure and ground state", "method": {"name": "LAK", "program": "VASP 6.6.1", "in_general": "The crystal is relaxed with density functional theory in VASP, a plane-wave PAW code, using LAK, a meta-GGA functional, with spin. DFT starts from a learned potential's guess (PET-MAD or PET-OMat) where that lies near the starting structure, and from the starting structure too where the guess goes far. A few collinear magnetic orders are tried wherever a moment survives, and the relaxation keeps the starting symmetry unless such an order lowers it. All this is at 0 K, for perfectly ordered crystals, without zero-point energy, spin–orbit coupling, a Hubbard U or long-range dispersion forces. VASP gives the energies, forces and stresses, and our own optimiser moves the atoms and the cell, with the stress corrected for the finite cutoff."}, "values": {"volume_Å3_per_atom": 18.12, "density_g_per_cm3": 8.81, "formation_energy_eV_per_atom": -0.773, "band_gap_eV": 0.0, "magnetic_order": "none"}, "structure": {"cell": {"a": 3.309}, "sites": [["Zr", "1a", 0, 0, 0], ["Ru", "1b", 0.5, 0.5, 0.5]], "relaxed_in": "LAK", "starting_structure": "a measured one from the Crystallography Open Database", "before_relaxation": {"space_group": "Pm-3m", "cell": {"a": 3.25}, "sites": [["Zr", "1a", 0, 0, 0], ["Ru", "1b", 0.5, 0.5, 0.5]]}}, "measured": ["Measured at an unlisted temperature: a = 3.250 Å (Zeitschrift für Metallkunde 54, 455, 1963; COD 1539013). The relaxed volume is 5.5% larger."], "notes_on_the_results": {"notes": ["Relaxed ZrRu: space group Pm-3m, 2 atoms in the primitive cell, 18.12 Å³ per atom, 8.81 g/cm³", "Neighbours: Zr has 8 Ru at 2.87 Å and 6 Zr at 3.31 Å. Ru has 8 Zr at 2.87 Å and 6 Ru at 3.31 Å.", "Formation energy: −0.773 eV per atom, from hcp Zr (space group P6_3/mmc) and hcp Ru (space group P6_3/mmc).", "Magnetism: no moments. No lower state came from starting with parallel spins. The first, coarse run had moments, which died in the relaxation.", "Band gap (LAK): none, so it is a metal. Its electrons could fill whole bands, but these overlap the next by at least 1.66 eV. The density of states at the Fermi level, averaged over about 0.1 eV, is 0.22 per eV per atom."]}, "run_times": {"this_calculation": ["VASP, LAK single point, 3 runs (2 atoms, light settings): from 21 s (1,024 k-points) to 44 s (1,024 k-points, spin-polarised) on 4 vCPUs, summing to 90 s.", "The learned potential PET-OMat, finite-difference Hessian to precondition DFT's relaxation, 3 runs (2 atoms): 8 to 9 s each on 4 vCPUs (AMD EPYC), summing to 25 s.", "VASP, LAK relaxation, 3 runs (2 atoms, 3 steps): from 1.7 min to 1.8 min (both of those: 1,372 k-points, spin-polarised) on 4 vCPUs (Intel Xeon), summing to 5.1 min.", "VASP, LAK single point with band energies (2 atoms, 1,372 k-points, bands at 118 k-points): 59 s on 4 vCPUs (Intel Xeon).", "Together these used 32 vCPU-minutes."]}}